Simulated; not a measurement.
{"formula": "Ag3NiF6", "space_group": "P2_1/c", "property": "dielectric response", "method": {"name": "r²SCAN+U (U = 2.4 eV on Ni) finite displacements for the vibrations and the Born charges, by forces and Berry phases, and HSE06 perturbation theory for the electronic permittivity, at 0 K, in its magnetic order", "program": "dft", "known_error": "In our tests of this method on magnetic insulators in which HSE06 gave a value, most of them with a U, the electronic permittivity was typically 5% from the measured one (12 crystals, whose mean errors reached 10%), and the static one typically 7% (15, many measured at room temperature, whose mean errors reached 21%), but no tested crystal had a moment on a 4d or 5d metal."}, "notes": ["Perturbation theory here doesn't take r²SCAN with spin, so the electronic permittivity is HSE06's, on the same structure.", "The indices and the reflectance, at normal incidence, hold well below the gap and above the vibrations, and the polarisability is by Clausius and Mossotti's relation. A single permittivity is a mean over directions, and the single index and the reflectance follow from the mean electronic permittivity. The principal indices are listed lowest first, and the birefringence is their spread.", "Tensors have x along a and y in the plane of a and b, and a Born tensor is that of the atom at its site's listed position, with a row for each direction of the field. An element's sites are numbered in the structure's order.", "The listed frequencies are harmonic, at Γ and transverse, with each degenerate set given once. Stability away from Γ wasn't calculated.", "The remaining notes are on the crystal's structure and ground state.", "r²SCAN+U can choose the wrong magnetic order, or give one to a crystal that really has none."], "caution": "Some of these results are doubtful; see the notes after them.", "values": {"static_permittivity": 8.0, "electronic_permittivity": 3.46, "ionic_permittivity": 4.54, "refractive_index": 1.86, "principal_refractive_indices": [1.674, 1.945, 1.951], "birefringence": 0.278, "reflectance_below_the_gap": 0.091, "electronic_polarisability_Å3_per_formula_unit": 14.4, "static_permittivity_tensor": [[7.45, 0, 0.09], [0, 8.7, 0], [0.09, 0, 7.85]], "electronic_permittivity_tensor": [[3.73, 0, 0.27], [0, 3.78, 0], [0.27, 0, 2.88]], "born_charges_e": [{"site": "Ag1", "mean": 2.17, "tensor": [[2.5, -0.27, 0.6], [0.07, 2.46, 0.52], [0.52, 0.09, 1.56]]}, {"site": "Ag2", "mean": 1.3, "tensor": [[1.25, 0.04, 0.06], [0.09, 1.42, -0.03], [0.07, 0.11, 1.22]]}, {"site": "Ni", "mean": 2.27, "tensor": [[2.24, -0.17, 0.15], [-0.04, 2.4, -0.67], [0.14, -0.11, 2.17]]}, {"site": "F1", "mean": -1.2, "tensor": [[-0.96, 0.14, -0.22], [0.04, -1.17, 0.11], [-0.05, 0.16, -1.48]]}, {"site": "F2", "mean": -1.11, "tensor": [[-1.17, 0.57, -0.14], [0.73, -1.44, -0.14], [-0.27, 0.11, -0.71]]}, {"site": "F3", "mean": -1.21, "tensor": [[-1.5, -0.44, -0.07], [-0.5, -1.23, -0.42], [-0.08, -0.1, -0.9]]}], "infrared_active_frequencies_cm-1": [42, 63, 71, 72, 80, 85, 95, 100, 101, 126, 134, 152, 161, 161, 170, 180, 196, 198, 203, 231, 236, 247, 264, 281, 288, 291, 311, 415, 424, 426, 426, 441, 441], "permittivity_that_each_adds": [0.1, 0.24, 0.06, 0.02, 0.0, 0.21, 0.05, 0.15, 0.19, 0.92, 0.0, 0.15, 0.13, 0.17, 0.03, 0.27, 0.07, 0.13, 0.03, 0.06, 0.21, 0.26, 0.03, 0.02, 0.13, 0.12, 0.0, 0.2, 0.0, 0.11, 0.2, 0.13, 0.16], "other_optical_frequencies_cm-1": [49, 59, 66, 77, 80, 89, 96, 98, 107, 120, 164, 171, 211, 220, 234, 250, 260, 269, 317, 322, 330, 358, 417, 422], "highest_polar_longitudinal_frequency_cm-1": 497}, "structure": {"cell": {"a": 5.459, "b": 5.648, "c": 10.023, "beta": 120.05}, "sites": [["Ag", "2a", 0, 0, 0], ["Ag", "4e", 0.2683, 0.0537, 0.7561], ["Ni", "2d", 0.5, 0, 0.5], ["F", "4e", 0.1876, 0.0335, 0.287], ["F", "4e", 0.2623, 0.6966, 0.0581], ["F", "4e", 0.3697, 0.2089, 0.0604]], "relaxed_in": "r²SCAN+U (U = 2.4 eV on Ni)", "starting_structure": "a calculated one from the Alexandria database"}, "ground_state": {"method": "r²SCAN+U", "program": "dft", "energy_above_hull_meV_per_atom": 12, "magnetic_order": "ferrimagnetic"}, "notes_on_the_results": {"notes": ["Of the 4.54 that the ions add to the mean permittivity, 0.92 comes from the vibration at 126 cm⁻¹ (kinetic energy 46% F, 41% Ag and 14% Ni). The lowest vibration that adds 0.1 or more is at 63 cm⁻¹ (50% Ag, 30% F and 20% Ni), and adds 0.24. The polar vibrations' mean frequency, weighted by what each adds and taken over inverse squares, is 132 cm⁻¹. That leaves out those under 63 cm⁻¹, which together add only 0.10.", "The lowest optical vibration's kinetic energy is 74% Ag and 16% F, and the highest one's 84% F.", "Where the gap without exact exchange is narrow or closed, as it is here, HSE06's electronic permittivity can be far off.", "The structure's symmetry forbids piezoelectricity.", "For comparison, the crystal was relaxed again and calculated wholly in PBEsol, with a U of 5 eV on Ag and 6.2 eV on Ni. Its volume there is 0.2% larger. Its gap on the k-mesh is then 0.89 eV. That gives a mean electronic permittivity of 4.10 and a static one of 8.60, with the lowest vibration at 43 cm⁻¹. That relaxation, and any run in PBEsol with phonons or Berry phases, count in this record's times, but not in its values.", "The remaining notes are on the crystal's structure and ground state.", "The crystal has moments on Ag, which has no U, and in our tests on such compounds so narrow a gap in r²SCAN+U was typically a seventh of HSE06's."]}, "run_times": {"this_property": ["r²SCAN+U finite-difference Γ-point phonons with their ground state (20 atoms, 150 k-points, spin-polarised): 29 min on 16 vCPUs (Intel Xeon).", "r²SCAN+U single point with Berry-phase polarisation, 26 runs (20 atoms, 245 k-points, spin-polarised): 1.8 to 11 min each on 4 vCPUs, summing to 2.5 h.", "r²SCAN+U single point with Berry-phase polarisation, 3 runs (20 atoms, 245 k-points, spin-polarised): 51 s to 1.8 min each on 16 vCPUs, summing to 3.5 min.", "r²SCAN+U single point with Berry-phase polarisation, 2 runs (20 atoms, 245 k-points, spin-polarised): 6 to 7 s each on one H100 GPU.", "HSE06 single point (20 atoms, 36 k-points, spin-polarised): 5.4 min on 16 vCPUs (Intel Xeon).", "HSE06 DFPT permittivity and Born charges with their ground state (20 atoms, 36 k-points, further k-points of its own for the field's response, spin-polarised): 20 min on 32 vCPUs (Intel Xeon).", "PBEsol+U single point, 4 runs (20 atoms, spin-polarised): from 15 s (24 k-points, light settings) to 35 s (36 k-points) on 4 vCPUs (Intel Xeon), summing to 96 s.", "PBEsol+U single point, 2 runs (20 atoms, spin-polarised): 37 s (192 k-points) and 40 s (150 k-points) on 16 vCPUs (Intel Xeon).", "PBEsol+U search for the lowest filling of the orbitals, 2 runs (20 atoms, 12 k-points, spin-polarised, light settings): 18 to 24 s each on 4 vCPUs (Intel Xeon).", "PBEsol+U relaxation (20 atoms, 72 k-points, spin-polarised, 7 steps): 50 s on 16 vCPUs (Intel Xeon).", "PBEsol+U single point with band energies, 2 runs (20 atoms, 150 k-points, spin-polarised): 23 s (bands at 29 k-points) and 43 s (bands at 149 k-points) on 16 vCPUs (Intel Xeon).", "PBEsol+U DFPT Γ-point phonons, permittivity and Born charges with their ground state (20 atoms, 90 k-points, further k-points of its own for the field's response, spin-polarised): 9.6 min on 16 vCPUs (Intel Xeon).", "Together these used 34 vCPU-hours and 12 s of an H100."]}}